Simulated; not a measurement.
{"formula": "Mg3Al2Si3O12", "space_group": "Ia-3d", "property": "relaxed structure and ground state", "method": {"name": "PBE0", "program": "dft", "in_general": "The crystal is relaxed with density functional theory in a plane-wave PAW code, using PBE0, a hybrid functional with a quarter of exact exchange, with spin. DFT starts from a learned potential's guess (PET-MAD or PET-OMat) where that lies near the starting structure, and from the starting structure too where the guess goes far. A few collinear magnetic orders are tried wherever a moment survives, and the relaxation keeps the starting symmetry unless such an order lowers it. All this is at 0 K, for perfectly ordered crystals, without zero-point energy, spin–orbit coupling, a Hubbard U or long-range dispersion forces. Here r²SCAN relaxes each crystal first and searches its magnetic orders. PBE0 then relaxes it again on a coarser k-mesh, and its energy is corrected to the usual mesh by the change that r²SCAN shows between the two. In HSE06, where we tested it, that leaves an error of about 2 meV per atom in an insulator, and up to 20 in a metal. Where both functionals give a crystal no moments and a gap of over 0.15 eV, and r²SCAN shows that the coarser mesh displaces its structure, that is corrected in the same way."}, "structure": {"cell": {"a": 11.445}, "sites": [["Mg", "24c", 0.125, 0, 0.25], ["Al", "16a", 0, 0, 0], ["Si", "24d", 0.375, 0, 0.25], ["O", "96h", 0.0329, 0.5503, 0.3467]], "relaxed_in": "PBE0", "starting_structure": "a measured one from the Crystallography Open Database", "before_relaxation": {"space_group": "Ia-3d", "cell": {"a": 11.454}, "sites": [["Mg", "24c", 0.125, 0, 0.25], ["Al", "16a", 0, 0, 0], ["Si", "24d", 0.375, 0, 0.25], ["O", "96h", 0.0329, 0.5503, 0.3467]]}}, "values": {"volume_Å3_per_atom": 9.37, "density_g_per_cm3": 3.57, "formation_energy_eV_per_atom": -2.975, "band_gap_eV": 7.83, "least_direct_gap_eV": 7.87, "magnetic_order": "none"}, "measured": ["Measured at 300 K: a = 11.454 Å (Pavese et al., American Mineralogist 80, 457, 1995; COD 9001685). The relaxed volume is 0.2% smaller. In the measured cell, the relaxed fractional coordinates put every atom within 0.01 Å of its measured place."], "notes_on_the_results": {"notes": ["Relaxed Mg₃Al₂Si₃O₁₂: space group Ia-3d, 80 atoms in the primitive cell, 9.37 Å³ per atom, 3.57 g/cm³", "Neighbours: Mg has 8 O (4 at 2.20 and 4 at 2.34 Å). Al has 6 O at 1.88 Å [AlO₆ octahedron]. Si has 4 O at 1.63 Å [SiO₄ tetrahedron, angles 100 to 115°]. O has 1 Si at 1.63 Å, 1 Al at 1.88 Å (Si–O–Al 131°) and 2 Mg at 2.20 and 2.34 Å. The shortest Mg–Si distance is 2.86 Å, Mg–Al 3.20 Å, Al–Si 3.20 Å, Mg–Mg 3.50 Å and Si–Si 3.50 Å.", "Formation energy: −2.975 eV per atom, from hcp Mg (space group P6_3/mmc), fcc Al (space group Fm-3m), Si (space group Fd-3m) and O₂ molecules.", "Magnetism: no moments.", "r²SCAN had relaxed the crystal to 9.38 Å³ per atom.", "Band gap (PBE0): 7.83 eV, indirect, from H to Γ. The least direct gap is 7.87 eV, at Γ. On this structure r²SCAN's gap is 6.06 eV, and its least direct gap is 6.11 eV."]}, "run_times": {"this_calculation": ["The learned potential PET-MAD, first guess at the structure, which DFT may not use (80 atoms): 13 s on 4 vCPUs (Intel Xeon).", "r²SCAN single point, 3 runs (80 atoms): from 9 s to 10 s (both of those: 4×4×4 k-mesh) on 16 vCPUs (AMD EPYC), summing to 29 s.", "r²SCAN single point (80 atoms, 2×2×2 k-mesh): 11 s on 4 vCPUs (AMD EPYC).", "r²SCAN relaxation (80 atoms, 3×3×3 k-mesh, 5 steps): 9 s on 16 vCPUs (AMD EPYC).", "PBE0 relaxation (80 atoms, 2×2×2 k-mesh, 4 steps): 2.3 min on 16 vCPUs (Intel Xeon).", "r²SCAN single point with band energies, 3 runs (80 atoms, 3×3×3 k-mesh): from 10 s (bands at 11 k-points) to 22 s (bands at 22 k-points) on 16 vCPUs (AMD EPYC), summing to 49 s.", "PBE0 single point (80 atoms, 2×2×2 k-mesh): 20 s on 16 vCPUs (AMD EPYC).", "Together these used 67 vCPU-minutes."]}}